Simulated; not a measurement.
{"formula": "Mg2CrF6", "space_group": "P4_2/mnm", "property": "lattice thermal conductivity", "of": {"temperature_K": 300}, "method": {"name": "harmonic phonons by finite displacements in r²SCAN+U", "program": "Our DFT code for the forces and phonopy 4.13 for the interpolation, with our own scripts for the force constants and sums", "known_error": "In our tests of r²SCAN, 11 of 136 crystals with a measured structure had an imaginary mode, and in 7 crystals whose lowest mode was at 20i to 73i cm⁻¹, VASP's lay within 9 cm⁻¹ of it."}, "notes": ["The remaining notes are on the crystal's structure and ground state.", "In our tests on five chlorides and bromides, the gap in r²SCAN with a U was up to 1.5 eV too narrow. We have tested no fluoride, whose gap may be several eV too narrow.", "r²SCAN+U can choose the wrong magnetic order, or give one to a crystal that really has none."], "caution": "Some of these results are doubtful; see the notes after them.", "structure": {"cell": {"a": 4.634, "c": 9.571}, "sites": [["Mg", "4e", 0, 0, 0.332], ["Cr", "2a", 0, 0, 0], ["F", "4f", 0.3058, 0.3058, 0], ["F", "8j", 0.2976, 0.2976, 0.3229]], "relaxed_in": "r²SCAN+U (U = 1 eV on Cr)", "starting_structure": "a guess, made by putting other elements into a known structure and scaling its cell"}, "values": {"conductivity_W_per_m_K": null}, "ground_state": {"method": "r²SCAN+U", "program": "our DFT code", "energy_above_hull_meV_per_atom": 33, "magnetic_order": "ferromagnetic", "kind_of_order_is_decided_in_this_method": false}, "notes_on_the_results": {"notes": ["No conductivity was calculated, since the Boltzmann equation needs every phonon to be real.", "There are imaginary modes at 4 of the 6 wavevectors that were calculated. The lowest calculated mode is 96i cm⁻¹ at M. It has 98% of its kinetic energy on F. F moves furthest. So the crystal would distort at 0 K, unless zero-point motion prevents it. Heat can make such a structure stable, which harmonic phonons can't show.", "The remaining notes are on the crystal's structure and ground state.", "The lowest calculated mixture of competing phases rests on the fitted energy of Cr, with which that metal's compounds are usually off by 0.1 eV for each of its atoms, and seldom by over 0.3. Alloys and other metal-rich compounds of Cr are left out in r²SCAN+U, and one of them might lower the mixture.", "The magnetic order is undecided, since the lowest states are too close to rank with confidence.", "The gap depends on the order: in r²SCAN+U and on the same k-points, another state, with opposed spins and no net moment, has a gap that is 0.13 eV wider."]}, "run_times": {"this_property": ["Our DFT code, r²SCAN+U single point (18 atoms, 128 k-points, spin-polarised): 31 s on 4 vCPUs (AMD EPYC).", "Our DFT code, r²SCAN+U single point, 41 runs (spin-polarised): from 23 s (18 atoms, 128 k-points) to 64 s (36 atoms, 64 k-points) on 16 vCPUs (AMD EPYC), summing to 31 min.", "Our DFT code, PBEsol+U single point, 5 runs (18 atoms, spin-polarised): from 8 s (32 k-points, light settings) to 19 s (192 k-points) on 4 vCPUs (AMD EPYC), summing to 59 s.", "Our DFT code, PBEsol+U search for the lowest filling of the orbitals, 2 runs (18 atoms, 16 k-points, spin-polarised, light settings): 5 to 21 s each on 4 vCPUs (AMD EPYC).", "Our DFT code, PBEsol+U relaxation (18 atoms, 75 k-points, spin-polarised, 6 steps): 19 s on 4 vCPUs (AMD EPYC).", "Our DFT code, PBEsol+U single point with band energies (18 atoms, 192 k-points, bands at 58 k-points, spin-polarised): 12 s on 16 vCPUs (AMD EPYC).", "Our DFT code, PBEsol+U single point with band energies (18 atoms, 192 k-points, bands at 17 k-points, spin-polarised): 22 s on 4 vCPUs (AMD EPYC).", "Our DFT code, PBEsol+U DFPT permittivity and Born charges with their ground state (18 atoms, 64 k-points, further k-points of its own for the field's response, spin-polarised): 41 s on 16 vCPUs (AMD EPYC).", "phonopy, phonon spectrum and thermal properties from given force constants (18 atoms): 4 s on 4 vCPUs (AMD EPYC).", "phonopy, phonon density of states from given force constants (18 atoms): 3 s on 4 vCPUs (AMD EPYC).", "Together these used 8.8 vCPU-hours."]}}